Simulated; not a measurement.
{"formula": "Sc4GeAsS2", "space_group": "P2/m", "property": "orbital make-up of the electronic states", "method": {"name": "r²SCAN, with Löwdin's projections of the states", "program": "our DFT code", "known_error": "In our tests on 61 crystals, our DFT code and VASP agreed within 0.05 eV on a centre and 1 point on a share nine times in ten, but another choice of orbitals often changes a share by 10 to 60% of itself, and typically moves a centre by 0.1 eV, or by 0.3 for an early metal's d and 0.7 for a metal's p."}, "notes": ["Our DFT code projects the states on free atoms' orbitals, made orthogonal by Löwdin's method, and our own script averages over energy, so counts and shares are approximate.", "A shell's centre is the mean energy of the middle 80% of its filled states, over all its element's atoms, and its marks are the means around their 10% and 90% points. Its count includes its share of the bonds, so a formally empty shell has one too.", "Energies are from the Fermi level, and states are counted down to −17 eV. A shell may have gaps between its marks, so its centre is a mean and needn't be a level. Weight in a distant band can pull a mark far out, and the centre too.", "Densities of states are of both spins, and are converged to about 5%, except beside narrow peaks and in dips. Those at the Fermi level are averaged over about 0.1 eV, so beside a steep edge they take in its tail.", "The rest of the states lies in shells that aren't named, such as most elements' outer s, or in no orbital, as between the atoms. Most metals' empty p shells aren't projected on, so their neighbours' counts and shares take in part of that weight.", "The d shell of Sc is wide enough to take in part of the neighbours' states, so its weight in the filled states and at the Fermi level can be too high."], "values": {"filled_shells": {"Sc 3d": {"electrons_per_atom": 1.8, "centre_eV": -3.11, "lower_mark_eV": null, "upper_mark_eV": -0.7}, "Ge 4s": {"electrons_per_atom": 1.4, "centre_eV": -8.71, "lower_mark_eV": -9.1, "upper_mark_eV": -7.0}, "Ge 4p": {"electrons_per_atom": 3.4, "centre_eV": -2.13, "lower_mark_eV": -4.5, "upper_mark_eV": -1.1}, "As 4s": {"electrons_per_atom": 1.6, "centre_eV": -11.49, "lower_mark_eV": -11.8, "upper_mark_eV": -10.4}, "As 4p": {"electrons_per_atom": 4.1, "centre_eV": -3.27, "lower_mark_eV": -5.0, "upper_mark_eV": -2.0}, "S 3p": {"electrons_per_atom": 4.8, "centre_eV": -5.13, "lower_mark_eV": -6.2, "upper_mark_eV": -3.7}}, "states_at_the_fermi_level_per_eV_per_atom": 0.23, "mean_states_per_eV_per_atom_in_ranges_from_the_fermi_level": {"−1.5 to 0 eV": 0.25, "−0.3 to 0 eV": 0.21, "0 to 0.3 eV": 0.31, "0 to 1.5 eV": 0.63}, "shares_at_the_fermi_level_percent": {"Sc 3d": 81, "Ge 4p": 5, "S 3p": 5, "As 4p": 3, "the rest": 6}, "states_at_the_fermi_level_per_eV_per_atom_of_its_element": {"Sc 3d": 0.38, "Ge 4s": 0.001, "Ge 4p": 0.097, "As 4s": 0.002, "As 4p": 0.06, "S 3p": 0.042}}, "structure": {"cell": {"a": 6.573, "b": 3.79, "c": 6.581, "beta": 109.41}, "sites": [["Sc", "2m", 0.2477, 0, 0.7519], ["Sc", "2n", 0.2476, 0.5, 0.2488], ["Ge", "1a", 0, 0, 0], ["As", "1e", 0.5, 0.5, 0], ["S", "1f", 0, 0.5, 0.5], ["S", "1g", 0.5, 0, 0.5]], "relaxed_in": "r²SCAN", "starting_structure": "a calculated one from the Alexandria database"}, "ground_state": {"method": "r²SCAN", "program": "our DFT code", "energy_above_hull_meV_per_atom": 10, "magnetic_order": "none"}, "notes_on_the_results": {"notes": ["Part of Sc 3d lies far down, among the s bands, which pull its lower mark down to −8.2 eV, so that isn't given as a value.", "Within 1.5 eV of the Fermi level the density of states, per eV and atom and averaged over about 0.1 eV, is highest (1.24) at the upper end of that range. Within 1.5 eV of the Fermi level it is lowest (0.11) at −0.65 eV."]}, "run_times": {"this_property": ["Our DFT code, r²SCAN single point with density of states (8 atoms, 324 k-points, 2,057-point k-mesh for the density of states): 38 s on 16 vCPUs (AMD EPYC)."]}}